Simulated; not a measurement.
{"material": "amorphous Si₁O₁.₂₂N₀.₅₂ on InGaAs₂", "family": "amorphous insulators on silicon, germanium and other cubic channels", "design": {"channel": "InGaAs2", "host": "Si", "guest": null, "share": 0.2, "nitrogen": 0.3}, "what": "one periodic stack of amorphous Si₁O₁.₂₂N₀.₅₂ and InGaAs₂(001), with two interfaces", "formula": "Ga24In24As40N36O82Si62", "method": "A stack is periodic, with two abrupt interfaces on InGaAs₂(001), and has no native oxide, interlayer, hydrogen or fixed charge. Both of the channel's faces end in Ga and In. The insulator has just enough extra anions to take the electrons of the faces' cut bonds. The channel is an unstrained, ordered cell of eight atoms, and not a random alloy. The insulator was melted and quenched between the faces by the learned potential PET-MAD, with every mass set to 25 u, under restraints that keep the channel whole, its back bonds free of anions, the anions apart and the film unpolarised. Then r²SCAN relaxed it for up to about eight steps at one k-point, with the channel's inner planes held, and lined up the two sides by the potentials at their atoms. The insulator's edges are medians over 6 cells of the glass alone, which PET-MAD quenched and r²SCAN relaxed. They are from PBE0 with 1/ε∞ of exact exchange, in one snapshot of PET-MAD's zero-point and 300 K vibrations. The channel's edges are HSE06's at r²SCAN's lattice, with the valence edge raised as spin–orbit coupling raises r²SCAN's. The code is our DFT code, but for the channel's lattice and spin–orbit shift and the glass's ε∞, which are VASP's.", "check_against_measurements": {"summary": "This method failed its check, against internal photoemission from one group on 12 channels and photoemission from seven groups on silicon. Between channels, a change in the insulator's conduction edge over the channel's valence edge was 0.68 eV off (root mean square), where 0.5 was allowed and predicting no change gives 0.70. A change of insulator was 0.69 eV off for electrons, against 0.64, and 0.87 for holes, against 0.92. Without silica, both were about twice as far off as predicting no change. Against internal photoemission, the conduction edges of insulators other than silica lay 0.5 eV too low on silicon, on average, and 0.5 eV too high on germanium. Barriers for holes were 0.7 eV too high on average, and Al₂O₃'s and HfO₂'s on silicon 0.9 to 2.3 eV too high. Nine of the alloy channels weren't compared, SiGe among them. The channel's gap, which the barrier for electrons subtracts, is unchecked, as are the density, the permittivity and the bonds.", "properties": {}}, "caveats": ["The potential feels no long-range field, and it sets where the ions near the interface end up, and so the interface's dipole. Melting eight pairs again in r²SCAN moved their mean barriers by up to 0.7 eV, and the standard errors leave that out.", "A stack has a gap if r²SCAN gives it over 0.3 eV at its one k-point. The others are averaged in, and the mean is unsound if they are the majority.", "By our own rule, a cell is partly crystallised if its cations' strongest Bragg peak is over half a perfect crystal's. Glassy ones have 0.15 to 0.4 of it, and some lie between.", "The hybrid's gaps of these glasses can miss those of real films by about 2 eV either way. Silica's is 9.9 eV against a measured 8.9 (Afanas'ev and Stesmans, 2000)."], "this_stack": {"electron_barrier_ev": 3.086, "hole_barrier_ev": 2.969, "r2scan_gap_at_one_k_point_ev": 1.127}, "mean_of_all_stacks": {"electron_barrier_ev": 3.582, "hole_barrier_ev": 2.473, "percent_with_a_gap": 60.0}, "partly_crystallised": false, "strongest_bragg_peak_of_the_cations": 0.166, "mean_atom_of_the_channel_faces": {"bonds_to_insulator_anions": 1.75, "bonds_to_insulator_cations": 0.062, "bonds_along_the_face": 0.0, "share_with_under_four_bonds": 0.312}, "largest_force_left_ev_angstrom": 0.12, "quench_ps": 13.8, "structure_from_learned_potential": {"lattice_angstrom": [[11.782, 0.0, 0.0], [0.0, 11.782, 0.0], [0.0, 0.0, 34.527]], "sites_fractional": [["Ga", 0.0624, 0.0486, 0.414], ["In", 0.26, 0.2656, 0.4044], ["Ga", 0.0452, 0.464, 0.4468], ["In", 0.3423, 0.8122, 0.4385], ["Ga", 0.4837, 0.0671, 0.4497], ["In", 0.7108, 0.2184, 0.4217], ["Ga", 0.4593, 0.4694, 0.4235], ["In", 0.7537, 0.757, 0.3977], ["As", 0.0957, 0.3982, 0.3814], ["As", 0.4088, 0.1221, 0.381], ["As", 0.1406, 0.8713, 0.3907], ["As", 0.392, 0.6415, 0.3879], ["As", 0.6132, 0.3801, 0.3826], ["As", 0.8855, 0.1266, 0.385], ["As", 0.6004, 0.8956, 0.3843], ["As", 0.91, 0.6199, 0.3856], ["Ga", 0.9938, 0.2536, 0.3411], ["In", 0.2575, 0.0015, 0.3425], ["Ga", 0.0086, 0.7551, 0.3421], ["In", 0.2561, 0.5178, 0.3431], ["Ga", 0.5067, 0.2532, 0.3392], ["In", 0.7503, 0.9983, 0.34], ["Ga", 0.506, 0.7547, 0.3407], ["In", 0.7583, 0.5069, 0.3419], ["As", 0.1151, 0.125, 0.2986], ["As", 0.385, 0.375, 0.2986], ["As", 0.1151, 0.625, 0.2986], ["As", 0.385, 0.875, 0.2986], ["As", 0.6151, 0.125, 0.2986], ["As", 0.885, 0.375, 0.2986], ["As", 0.6151, 0.625, 0.2986], ["As", 0.885, 0.875, 0.2986], ["Ga", 0.0, 0.0, 0.2559], ["In", 0.25, 0.25, 0.2559], ["Ga", 0.0, 0.5, 0.2559], ["In", 0.25, 0.75, 0.2559], ["Ga", 0.5, 0.0, 0.2559], ["In", 0.75, 0.25, 0.2559], ["Ga", 0.5, 0.5, 0.2559], ["In", 0.75, 0.75, 0.2559], ["As", 0.1151, 0.375, 0.2133], ["As", 0.385, 0.125, 0.2133], ["As", 0.1151, 0.875, 0.2133], ["As", 0.385, 0.625, 0.2133], ["As", 0.6151, 0.375, 0.2133], ["As", 0.885, 0.125, 0.2133], ["As", 0.6151, 0.875, 0.2133], ["As", 0.885, 0.625, 0.2133], ["Ga", 0.0, 0.25, 0.1706], ["In", 0.25, 0.0, 0.1706], ["Ga", 0.0, 0.75, 0.1706], ["In", 0.25, 0.5, 0.1706], ["Ga", 0.5, 0.25, 0.1706], ["In", 0.75, 0.0, 0.1706], ["Ga", 0.5, 0.75, 0.1706], ["In", 0.75, 0.5, 0.1706], ["As", 0.1151, 0.125, 0.128], ["As", 0.385, 0.375, 0.128], ["As", 0.1151, 0.625, 0.128], ["As", 0.385, 0.875, 0.128], ["As", 0.6151, 0.125, 0.128], ["As", 0.885, 0.375, 0.128], ["As", 0.6151, 0.625, 0.128], ["As", 0.885, 0.875, 0.128], ["Ga", 0.9944, 0.0016, 0.0885], ["In", 0.2505, 0.2479, 0.0871], ["Ga", 0.9964, 0.5025, 0.0868], ["In", 0.2539, 0.7458, 0.0848], ["Ga", 0.4998, 0.0018, 0.0836], ["In", 0.7469, 0.2526, 0.0839], ["Ga", 0.4926, 0.5099, 0.0869], ["In", 0.7348, 0.7622, 0.083], ["As", 0.1123, 0.3738, 0.0486], ["As", 0.3815, 0.1259, 0.043], ["As", 0.1052, 0.8729, 0.048], ["As", 0.3927, 0.6364, 0.0386], ["As", 0.603, 0.3881, 0.0464], ["As", 0.8675, 0.1019, 0.0444], ["As", 0.6122, 0.895, 0.0319], ["As", 0.8689, 0.6227, 0.044], ["Ga", 0.0056, 0.2247, 0.0156], ["In", 0.2335, 0.001, 0.0065], ["Ga", 0.9502, 0.7846, 0.0127], ["In", 0.2602, 0.4856, 0.007], ["Ga", 0.4854, 0.2745, 0.0021], ["In", 0.7684, 0.998, 0.9795], ["Ga", 0.4701, 0.7938, 0.9898], ["In", 0.7055, 0.5313, 0.9999], ["N", 0.927, 0.3366, 0.8454], ["O", 0.7612, 0.2769, 0.5118], ["Si", 0.1755, 0.2004, 0.6277], ["O", 0.3863, 0.3801, 0.8321], ["Si", 0.7463, 0.0552, 0.8779], ["Si", 0.6803, 0.2145, 0.7348], ["O", 0.6965, 0.3436, 0.8422], ["N", 0.9426, 0.9232, 0.81], ["Si", 0.5021, 0.4502, 0.5074], ["O", 0.126, 0.5659, 0.9796], ["Si", 0.0116, 0.0251, 0.644], ["N", 0.2425, 0.7819, 0.6125], ["O", 0.1338, 0.0485, 0.8678], ["Si", 0.8557, 0.3089, 0.5438], ["N", 0.5165, 0.8894, 0.8592], ["N", 0.8983, 0.7577, 0.6775], ["N", 0.6574, 0.975, 0.6], ["Si", 0.5581, 0.3299, 0.6727], ["Si", 0.1817, 0.1681, 0.8492], ["Si", 0.6382, 0.7098, 0.9216], ["Si", 0.0139, 0.1958, 0.5601], ["Si", 0.0252, 0.8156, 0.6955], ["N", 0.4054, 0.6581, 0.5674], ["O", 0.3168, 0.8472, 0.9766], ["O", 0.1199, 0.8705, 0.944], ["Si", 0.4576, 0.8895, 0.9023], ["Si", 0.2181, 0.6879, 0.6509], ["O", 0.0201, 0.8227, 0.7424], ["Si", 0.5936, 0.9799, 0.7032], ["O", 0.0076, 0.0642, 0.5494], ["O", 0.3215, 0.8567, 0.9008], ["O", 0.0649, 0.7043, 0.4873], ["N", 0.4517, 0.0251, 0.9207], ["N", 0.6959, 0.0591, 0.9241], ["Si", 0.7936, 0.9315, 0.5963], ["Si", 0.5764, 0.8816, 0.4947], ["Si", 0.8595, 0.5876, 0.9299], ["Si", 0.3306, 0.4924, 0.813], ["Si", 0.4347, 0.1132, 0.6363], ["O", 0.262, 0.4713, 0.5899], ["O", 0.5732, 0.5324, 0.5392], ["Si", 0.9, 0.7272, 0.6285], ["Si", 0.56, 0.0393, 0.5681], ["Si", 0.1691, 0.7406, 0.5158], ["O", 0.1528, 0.3442, 0.644], ["N", 0.3058, 0.4574, 0.7636], ["Si", 0.2939, 0.3292, 0.9422], ["O", 0.5744, 0.2915, 0.7183], ["O", 0.3932, 0.6102, 0.7166], ["Si", 0.005, 0.0468, 0.886], ["Si", 0.7997, 0.3778, 0.6891], ["N", 0.4437, 0.0606, 0.5928], ["Si", 0.126, 0.8506, 0.5944], ["Si", 0.9198, 0.8818, 0.767], ["N", 0.8257, 0.531, 0.8856], ["O", 0.4965, 0.8137, 0.6159], ["Si", 0.5743, 0.9164, 0.6358], ["O", 0.8822, 0.5947, 0.6166], ["O", 0.6259, 0.1456, 0.5479], ["O", 0.8272, 0.9175, 0.5507], ["O", 0.1564, 0.4648, 0.4816], ["N", 0.3283, 0.1541, 0.8498], ["O", 0.2299, 0.263, 0.5007], ["Si", 0.6435, 0.2305, 0.8217], ["O", 0.8783, 0.731, 0.8461], ["Si", 0.9851, 0.831, 0.9341], ["Si", 0.1496, 0.4643, 0.6163], ["O", 0.9388, 0.3676, 0.6769], ["O", 0.7052, 0.2106, 0.7804], ["O", 0.9852, 0.2872, 0.5249], ["Si", 0.7724, 0.806, 0.6985], ["O", 0.1434, 0.752, 0.6843], ["O", 0.1535, 0.3325, 0.9536], ["Si", 0.2102, 0.3473, 0.759], ["N", 0.3584, 0.4661, 0.5185], ["O", 0.5384, 0.9527, 0.5318], ["Si", 0.9467, 0.6423, 0.4991], ["Si", 0.8936, 0.8674, 0.8499], ["O", 0.9526, 0.9341, 0.4914], ["O", 0.4234, 0.5892, 0.7996], ["O", 0.7545, 0.9177, 0.8596], ["N", 0.2746, 0.1874, 0.9266], ["O", 0.5695, 0.9087, 0.7439], ["Si", 0.9234, 0.5237, 0.5788], ["O", 0.0997, 0.5085, 0.9019], ["N", 0.8005, 0.8886, 0.741], ["O", 0.8465, 0.7379, 0.4971], ["O", 0.3064, 0.4203, 0.9068], ["O", 0.1341, 0.2146, 0.5832], ["N", 0.3449, 0.3765, 0.443], ["O", 0.7679, 0.5001, 0.7086], ["O", 0.7133, 0.9004, 0.485], ["Si", 0.2276, 0.1383, 0.4785], ["Si", 0.3807, 0.2498, 0.8166], ["O", 0.5653, 0.5194, 0.7462], ["Si", 0.8081, 0.4265, 0.8492], ["Si", 0.8313, 0.3558, 0.955], ["O", 0.2796, 0.7702, 0.4916], ["O", 0.1433, 0.5712, 0.6451], ["Si", 0.6725, 0.8265, 0.759], ["O", 0.3573, 0.1028, 0.4757], ["Si", 0.303, 0.5518, 0.5536], ["Si", 0.0568, 0.2946, 0.6803], ["O", 0.5357, 0.5123, 0.4676], ["O", 0.5043, 0.2304, 0.6474], ["O", 0.1947, 0.6307, 0.5437], ["Si", 0.0546, 0.3138, 0.823], ["O", 0.6634, 0.0913, 0.7161], ["O", 0.0355, 0.4523, 0.5916], ["Si", 0.3824, 0.1375, 0.8974], ["O", 0.5706, 0.7472, 0.5125], ["N", 0.7, 0.7115, 0.7296], ["Si", 0.5632, 0.1186, 0.9323], ["O", 0.0856, 0.1792, 0.8135], ["N", 0.5273, 0.7886, 0.9361], ["O", 0.8972, 0.4805, 0.9566], ["N", 0.1552, 0.3149, 0.8593], ["O", 0.4985, 0.217, 0.9039], ["Si", 0.2714, 0.389, 0.485], ["N", 0.879, 0.1062, 0.8681], ["O", 0.4644, 0.4345, 0.6701], ["N", 0.6705, 0.8835, 0.6738], ["N", 0.116, 0.8531, 0.5448], ["O", 0.023, 0.9487, 0.6826], ["Si", 0.9168, 0.2386, 0.8851], ["N", 0.4928, 0.9037, 0.4557], ["N", 0.1534, 0.1533, 0.4365], ["O", 0.7965, 0.2715, 0.7184], ["O", 0.6664, 0.798, 0.804], ["O", 0.8251, 0.3066, 0.9104], ["O", 0.8894, 0.2243, 0.5806], ["Si", 0.1346, 0.1984, 0.943], ["Si", 0.4521, 0.573, 0.6756], ["Si", 0.1057, 0.6044, 0.9361], ["O", 0.1133, 0.1297, 0.9839], ["O", 0.9061, 0.2693, 0.9789], ["N", 0.7318, 0.6435, 0.9494], ["O", 0.7972, 0.7977, 0.6098], ["Si", 0.1986, 0.4421, 0.8785], ["O", 0.2326, 0.529, 0.8428], ["Si", 0.8336, 0.8733, 0.5065], ["O", 0.2962, 0.1571, 0.6418], ["Si", 0.6564, 0.5812, 0.7165], ["N", 0.6709, 0.7077, 0.8734], ["N", 0.0217, 0.1719, 0.9133], ["Si", 0.059, 0.9698, 0.5207], ["O", 0.2164, 0.6835, 0.9256], ["N", 0.4948, 0.0053, 0.667], ["O", 0.0975, 0.3836, 0.785], ["O", 0.1097, 0.9778, 0.6138], ["N", 0.3734, 0.3646, 0.9798], ["O", 0.1618, 0.0327, 0.4997], ["O", 0.5422, 0.3229, 0.5133], ["Si", 0.6335, 0.8304, 0.8484], ["O", 0.8892, 0.0025, 0.6225], ["N", 0.9639, 0.9063, 0.8917], ["O", 0.9273, 0.5337, 0.4713], ["N", 0.9772, 0.6819, 0.931], ["O", 0.7812, 0.5359, 0.8185], ["O", 0.6604, 0.122, 0.8496], ["Si", 0.5197, 0.6554, 0.5397], ["O", 0.1418, 0.3108, 0.7176], ["O", 0.8323, 0.4339, 0.5618], ["O", 0.953, 0.6107, 0.5448], ["O", 0.0212, 0.7736, 0.6124], ["Si", 0.3835, 0.7389, 0.6093], ["Si", 0.4282, 0.541, 0.7549], ["Si", 0.2453, 0.8132, 0.9363], ["N", 0.3604, 0.6473, 0.6474], ["N", 0.0589, 0.1628, 0.6564], ["Si", 0.7853, 0.6322, 0.8535], ["O", 0.5678, 0.1658, 0.976], ["O", 0.288, 0.2452, 0.7796], ["N", 0.8984, 0.8719, 0.9709], ["N", 0.6161, 0.1494, 0.466], ["O", 0.5121, 0.2261, 0.8076], ["Si", 0.6324, 0.2189, 0.5089], ["O", 0.7045, 0.3824, 0.9675], ["O", 0.6915, 0.3594, 0.6589], ["O", 0.5861, 0.6073, 0.6757]]}, "structure_after_r2scan": {"lattice_angstrom": [[11.782, 0.0, 0.0], [0.0, 11.782, 0.0], [0.0, 0.0, 34.527]], "sites_fractional": [["Ga", 0.0677, 0.0484, 0.4158], ["In", 0.2617, 0.2661, 0.4054], ["Ga", 0.0519, 0.4679, 0.446], ["In", 0.3506, 0.8124, 0.4388], ["Ga", 0.4871, 0.0698, 0.4503], ["In", 0.7173, 0.2204, 0.4229], ["Ga", 0.4683, 0.4658, 0.4229], ["In", 0.7539, 0.7586, 0.4027], ["As", 0.0984, 0.3963, 0.381], ["As", 0.4102, 0.1238, 0.3814], ["As", 0.1444, 0.8705, 0.392], ["As", 0.3977, 0.6414, 0.3884], ["As", 0.6177, 0.3769, 0.3816], ["As", 0.8898, 0.1268, 0.3861], ["As", 0.6032, 0.8925, 0.3821], ["As", 0.9115, 0.6249, 0.3868], ["Ga", 0.9944, 0.2525, 0.3409], ["In", 0.258, 0.0016, 0.3429], ["Ga", 0.0092, 0.7578, 0.3423], ["In", 0.2581, 0.5192, 0.3437], ["Ga", 0.5072, 0.2532, 0.3388], ["In", 0.7534, 0.0004, 0.3403], ["Ga", 0.5075, 0.7538, 0.34], ["In", 0.7609, 0.5101, 0.3424], ["As", 0.1151, 0.125, 0.2986], ["As", 0.385, 0.375, 0.2986], ["As", 0.1151, 0.625, 0.2986], ["As", 0.385, 0.875, 0.2986], ["As", 0.6151, 0.125, 0.2986], ["As", 0.885, 0.375, 0.2986], ["As", 0.6151, 0.625, 0.2986], ["As", 0.885, 0.875, 0.2986], ["Ga", 0.0, 0.0, 0.2559], ["In", 0.25, 0.25, 0.2559], ["Ga", 0.0, 0.5, 0.2559], ["In", 0.25, 0.75, 0.2559], ["Ga", 0.5, 0.0, 0.2559], ["In", 0.75, 0.25, 0.2559], ["Ga", 0.5, 0.5, 0.2559], ["In", 0.75, 0.75, 0.2559], ["As", 0.1151, 0.375, 0.2133], ["As", 0.385, 0.125, 0.2133], ["As", 0.1151, 0.875, 0.2133], ["As", 0.385, 0.625, 0.2133], ["As", 0.6151, 0.375, 0.2133], ["As", 0.885, 0.125, 0.2133], ["As", 0.6151, 0.875, 0.2133], ["As", 0.885, 0.625, 0.2133], ["Ga", 0.0, 0.25, 0.1706], ["In", 0.25, 0.0, 0.1706], ["Ga", 0.0, 0.75, 0.1706], ["In", 0.25, 0.5, 0.1706], ["Ga", 0.5, 0.25, 0.1706], ["In", 0.75, 0.0, 0.1706], ["Ga", 0.5, 0.75, 0.1706], ["In", 0.75, 0.5, 0.1706], ["As", 0.1151, 0.125, 0.128], ["As", 0.385, 0.375, 0.128], ["As", 0.1151, 0.625, 0.128], ["As", 0.385, 0.875, 0.128], ["As", 0.6151, 0.125, 0.128], ["As", 0.885, 0.375, 0.128], ["As", 0.6151, 0.625, 0.128], ["As", 0.885, 0.875, 0.128], ["Ga", 0.9944, 0.0008, 0.0879], ["In", 0.2503, 0.2478, 0.0871], ["Ga", 0.9968, 0.5015, 0.0868], ["In", 0.2534, 0.7458, 0.0845], ["Ga", 0.5005, 0.9997, 0.0831], ["In", 0.7472, 0.2517, 0.0838], ["Ga", 0.4925, 0.509, 0.0864], ["In", 0.7365, 0.7599, 0.0828], ["As", 0.1087, 0.3696, 0.0481], ["As", 0.3799, 0.1228, 0.0432], ["As", 0.1042, 0.8712, 0.0471], ["As", 0.3892, 0.6317, 0.0378], ["As", 0.5993, 0.3821, 0.0463], ["As", 0.8632, 0.0978, 0.0442], ["As", 0.6101, 0.889, 0.0315], ["As", 0.8686, 0.6178, 0.0435], ["Ga", 0.0031, 0.2191, 0.0154], ["In", 0.2328, 0.9989, 0.0056], ["Ga", 0.9481, 0.7808, 0.0125], ["In", 0.2554, 0.4801, 0.0064], ["Ga", 0.4812, 0.2684, 0.0016], ["In", 0.7628, 0.9921, 0.9793], ["Ga", 0.4648, 0.7864, 0.9896], ["In", 0.7052, 0.5234, 1.0], ["N", 0.9205, 0.3281, 0.8445], ["O", 0.7676, 0.2801, 0.5109], ["Si", 0.1799, 0.1986, 0.6264], ["O", 0.3828, 0.372, 0.8316], ["Si", 0.7391, 0.047, 0.8769], ["Si", 0.68, 0.2108, 0.7344], ["O", 0.6894, 0.3355, 0.8436], ["N", 0.9389, 0.9167, 0.8105], ["Si", 0.5115, 0.4519, 0.5073], ["O", 0.1182, 0.5576, 0.9795], ["Si", 0.017, 0.0229, 0.6433], ["N", 0.2483, 0.782, 0.6129], ["O", 0.1285, 0.0395, 0.867], ["Si", 0.8629, 0.3124, 0.5425], ["N", 0.5102, 0.8788, 0.859], ["N", 0.9018, 0.756, 0.6773], ["N", 0.6646, 0.9751, 0.6003], ["Si", 0.5597, 0.3274, 0.6719], ["Si", 0.1753, 0.1611, 0.849], ["Si", 0.6324, 0.7022, 0.9211], ["Si", 0.0179, 0.1962, 0.5593], ["Si", 0.0288, 0.8142, 0.6952], ["N", 0.4122, 0.6589, 0.5675], ["O", 0.3114, 0.8403, 0.9765], ["O", 0.1139, 0.8621, 0.9436], ["Si", 0.4509, 0.8807, 0.9019], ["Si", 0.2231, 0.6873, 0.651], ["O", 0.0213, 0.823, 0.7422], ["Si", 0.5939, 0.9748, 0.7031], ["O", 0.0079, 0.0634, 0.5506], ["O", 0.3148, 0.8484, 0.9008], ["O", 0.0735, 0.7066, 0.4868], ["N", 0.4455, 0.0166, 0.92], ["N", 0.689, 0.0507, 0.9232], ["Si", 0.7997, 0.9303, 0.5954], ["Si", 0.5836, 0.8852, 0.4939], ["Si", 0.8539, 0.5801, 0.9294], ["Si", 0.3284, 0.4849, 0.8127], ["Si", 0.4389, 0.111, 0.6353], ["O", 0.2701, 0.4715, 0.5894], ["O", 0.581, 0.5377, 0.5381], ["Si", 0.9061, 0.7268, 0.6281], ["Si", 0.5703, 0.0418, 0.568], ["Si", 0.1765, 0.7423, 0.5158], ["O", 0.1567, 0.3434, 0.6428], ["N", 0.3041, 0.4512, 0.7634], ["Si", 0.2888, 0.3214, 0.9418], ["O", 0.5754, 0.2878, 0.7174], ["O", 0.3936, 0.6038, 0.7165], ["Si", 0.9991, 0.0383, 0.8848], ["Si", 0.8007, 0.3728, 0.6885], ["N", 0.4521, 0.0609, 0.5917], ["Si", 0.1322, 0.8502, 0.5942], ["Si", 0.9198, 0.8773, 0.7671], ["N", 0.8208, 0.5233, 0.8851], ["O", 0.5031, 0.8129, 0.6154], ["Si", 0.5807, 0.9154, 0.6353], ["O", 0.8895, 0.5941, 0.6164], ["O", 0.6379, 0.1491, 0.5491], ["O", 0.8307, 0.9171, 0.5497], ["O", 0.1655, 0.4707, 0.48], ["N", 0.3221, 0.1473, 0.8493], ["O", 0.2361, 0.2694, 0.5014], ["Si", 0.6382, 0.2245, 0.8212], ["O", 0.8714, 0.7227, 0.8451], ["Si", 0.9788, 0.8239, 0.9339], ["Si", 0.1572, 0.4647, 0.6154], ["O", 0.9399, 0.3636, 0.6762], ["O", 0.7033, 0.2145, 0.7801], ["O", 0.991, 0.2855, 0.5235], ["Si", 0.7749, 0.8017, 0.6983], ["O", 0.1473, 0.7496, 0.6847], ["O", 0.1487, 0.3253, 0.9531], ["Si", 0.2075, 0.3419, 0.7584], ["N", 0.3671, 0.4714, 0.5173], ["O", 0.5532, 0.9573, 0.5313], ["Si", 0.9551, 0.6455, 0.4989], ["Si", 0.888, 0.8584, 0.8496], ["O", 0.9605, 0.9383, 0.4912], ["O", 0.4219, 0.5812, 0.7996], ["O", 0.7484, 0.909, 0.8588], ["N", 0.2689, 0.1797, 0.9262], ["O", 0.5677, 0.9005, 0.7429], ["Si", 0.932, 0.5274, 0.5776], ["O", 0.0954, 0.5021, 0.9013], ["N", 0.7999, 0.8817, 0.7416], ["O", 0.8555, 0.7413, 0.4956], ["O", 0.3011, 0.4124, 0.9064], ["O", 0.139, 0.2143, 0.5821], ["N", 0.3529, 0.3755, 0.4428], ["O", 0.769, 0.4931, 0.7094], ["O", 0.7212, 0.9027, 0.483], ["Si", 0.2318, 0.1437, 0.4798], ["Si", 0.3759, 0.2418, 0.8159], ["O", 0.565, 0.514, 0.7463], ["Si", 0.802, 0.4182, 0.8491], ["Si", 0.8286, 0.3472, 0.9547], ["O", 0.288, 0.7732, 0.4924], ["O", 0.1504, 0.5692, 0.6452], ["Si", 0.6711, 0.8195, 0.7584], ["O", 0.361, 0.1076, 0.4761], ["Si", 0.3106, 0.5534, 0.553], ["Si", 0.059, 0.2926, 0.6788], ["O", 0.5484, 0.5055, 0.4666], ["O", 0.5081, 0.227, 0.6468], ["O", 0.2013, 0.6323, 0.5439], ["Si", 0.0491, 0.307, 0.8221], ["O", 0.6622, 0.0845, 0.7187], ["O", 0.0441, 0.4554, 0.59], ["Si", 0.3762, 0.1294, 0.8967], ["O", 0.5784, 0.7516, 0.5125], ["N", 0.7015, 0.7056, 0.729], ["Si", 0.5566, 0.11, 0.9318], ["O", 0.0787, 0.172, 0.8135], ["N", 0.5216, 0.7811, 0.9359], ["O", 0.8917, 0.4731, 0.9562], ["N", 0.1497, 0.3088, 0.8585], ["O", 0.4921, 0.2089, 0.9036], ["Si", 0.2793, 0.3932, 0.4843], ["N", 0.8719, 0.0977, 0.8682], ["O", 0.4641, 0.43, 0.6698], ["N", 0.6737, 0.881, 0.6739], ["N", 0.1212, 0.854, 0.5448], ["O", 0.028, 0.9469, 0.6821], ["Si", 0.9107, 0.2304, 0.8844], ["N", 0.4954, 0.9074, 0.4568], ["N", 0.153, 0.1573, 0.4387], ["O", 0.7967, 0.2638, 0.7168], ["O", 0.6595, 0.7904, 0.8031], ["O", 0.8207, 0.2994, 0.9101], ["O", 0.8957, 0.2306, 0.5803], ["Si", 0.1285, 0.1917, 0.9422], ["Si", 0.4539, 0.5688, 0.6754], ["Si", 0.0995, 0.5968, 0.9359], ["O", 0.1088, 0.1234, 0.9834], ["O", 0.9074, 0.2616, 0.9773], ["N", 0.7256, 0.6345, 0.9488], ["O", 0.8034, 0.7967, 0.609], ["Si", 0.1939, 0.4349, 0.8779], ["O", 0.2301, 0.522, 0.8423], ["Si", 0.8408, 0.8761, 0.5052], ["O", 0.3003, 0.1548, 0.6403], ["Si", 0.6573, 0.5749, 0.7167], ["N", 0.6653, 0.6992, 0.873], ["N", 0.0177, 0.1642, 0.9118], ["Si", 0.0653, 0.9726, 0.5215], ["O", 0.2123, 0.6746, 0.9269], ["N", 0.499, 0.0033, 0.6661], ["O", 0.0939, 0.3762, 0.7842], ["O", 0.1168, 0.9774, 0.6137], ["N", 0.3675, 0.3575, 0.9796], ["O", 0.1688, 0.0402, 0.503], ["O", 0.5493, 0.3255, 0.517], ["Si", 0.6277, 0.8219, 0.8477], ["O", 0.8949, 0.0005, 0.622], ["N", 0.9568, 0.8982, 0.8915], ["O", 0.9353, 0.5341, 0.4728], ["N", 0.9712, 0.6746, 0.931], ["O", 0.7737, 0.527, 0.8182], ["O", 0.655, 0.1125, 0.8476], ["Si", 0.5262, 0.6597, 0.5395], ["O", 0.1423, 0.3079, 0.7165], ["O", 0.8419, 0.4389, 0.5595], ["O", 0.9599, 0.6201, 0.5452], ["O", 0.0283, 0.7739, 0.6133], ["Si", 0.3892, 0.739, 0.6093], ["Si", 0.4271, 0.534, 0.7547], ["Si", 0.2394, 0.8052, 0.9364], ["N", 0.3661, 0.648, 0.6475], ["N", 0.0636, 0.1613, 0.655], ["Si", 0.779, 0.6235, 0.8529], ["O", 0.5613, 0.1572, 0.9755], ["O", 0.2839, 0.2386, 0.7788], ["N", 0.8935, 0.8665, 0.9709], ["N", 0.6183, 0.1544, 0.4669], ["O", 0.5073, 0.2177, 0.8067], ["Si", 0.6383, 0.222, 0.5097], ["O", 0.7032, 0.3715, 0.9691], ["O", 0.6925, 0.3577, 0.6582], ["O", 0.5884, 0.6004, 0.6757]]}, "definitions": "The barrier for holes is the channel's valence edge less the insulator's, and that for electrons is the insulator's conduction edge less the channel's. By our own rule, the glass's valence edge passes over one filled level for every 20 anions, which in oxides usually puts it 0.2 to 0.7 eV under the highest, and with nitrogen can put it further. Its conduction edge passes over up to as many empty levels that are spread over fewer than ten atoms.", "run_times": ["r²SCAN and HSE06 on the channel's crystal in our DFT code (8 atoms): 279 s on 16 vCPUs (AMD EPYC).", "melt, quench and vibrations of the glass with PET-MAD, 6 runs (118 atoms): 2,823 to 2,901 s each on 4 vCPUs (AMD EPYC).", "r²SCAN relaxation of the glass in our DFT code, 6 runs (118 atoms): 81 to 374 s each on 16 vCPUs (AMD EPYC, Intel Xeon).", "levels of the glass in our DFT code, once with HSE06 and twice with dielectric-dependent PBE0, 6 runs (118 atoms): 159 to 203 s each on 16 vCPUs (AMD EPYC).", "melt and quench of the insulator on the channel with PET-MAD, 10 runs (268 atoms): 665 to 4,477 s each on 16 vCPUs (AMD EPYC, Intel Xeon).", "r²SCAN relaxation of the stack in our DFT code, 10 runs (268 atoms): 229 to 863 s each on 16 vCPUs (AMD EPYC, Intel Xeon)."]}